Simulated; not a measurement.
{"material": "amorphous SiO₂/largely crystalline HfO₂ with an oxide layer of 75% Th and 25% Ba", "family": "dipole layers between amorphous silica and largely crystalline hafnia", "design": {"dopant": "Th", "codopant": "Ba", "share": 25}, "added_cations_1e14_per_cm2": {"Ba": 1.81, "Th": 5.44}, "method": "Learned potentials made this structure. NEP89 quenched the two films, and PET-MAD relaxed them, and then, with every mass set to 25 u, melted the middle of the stack at 5000 K, held it at 3200 K for 4.5 ps, cooled it to 1400 K in 9 ps and then to 100 K, and relaxed it. r²SCAN at 500 eV (PAW, Γ point, dipole correction) then relaxed it for up to 12 steps, towards 0.12 eV/Å. Atoms tagged 0 stayed where the potentials put them, and those tagged 2 moved as one body. The undoped stacks' and crystalline oxides' values were calculated beforehand in the DFT code, with the same PAW files. A threshold shift is the vacuum step of a blank, which is the same stack with a layer of HfO₂, less this stack's.", "check_against_measurements": "This method missed its check: for six elements, differences between mean shifts were 0.32 V off, where 0.25 was allowed and predicting no change gives 0.44. That supports a large change's direction, and not its size. The other quantities are unchecked. No measured shift was compared for Ba. No measured shift was compared for Th.", "limits": "There is no silicon channel, gate metal or fixed charge, and the layer was put at the interface by hand. The potentials have no explicit long-range electrostatics. PET-MAD's energies favour large dipoles more than r²SCAN's do, so it probably exaggerates differences between layers. The slab's free faces can set its gap. The melt's height is fixed by an assumed volume for each oxide, which the added thickness mostly repeats.", "note": "This is one small glass. Its step scatters from glass to glass by 0.6 to 1.2 V, depending on the layer, so only the mean of many is a prediction. A state's shares are as the DFT code divides it among the atoms, and another division would give other shares.", "zero_of_the_shifts": "The blank only adds HfO₂ to HfO₂, which should shift nothing, yet its vacuum step lies 0.26 ± 0.05 V from that of the stack with no layer, for an unknown cause. So the zero of these shifts is unsure by about that much, and those from the blank were mostly more negative than the measured ones.", "threshold_shift_of_all_cells_V": {"mean": -0.793, "standard_error": 0.072, "cells": 128, "mean_from_the_stack_with_no_layer": -0.529}, "r2SCAN": {"vacuum_step_hafnia_less_silica_eV": -0.008, "slab_gap_eV": 3.895, "highest_filled_state_shares": {"O": 0.95, "Si": 0.0, "Hf": 0.04, "Ba": 0.0, "Th": 0.0}, "lowest_empty_state_shares": {"O": 0.65, "Si": 0.21, "Hf": 0.0, "Ba": 0.01, "Th": 0.12}, "threshold_shift_V": -1.854, "largest_force_left_eV_per_angstrom": 0.1, "dopants": {"Ba": {"effective_coordination_number": 5.93, "oxygen_bond_angstrom": 2.768, "share_of_its_oxygens_on_Si": 0.5, "share_of_its_oxygens_on_Hf": 0.57}, "Th": {"effective_coordination_number": 5.27, "oxygen_bond_angstrom": 2.308, "share_of_its_oxygens_on_Si": 0.14, "share_of_its_oxygens_on_Hf": 0.79}}, "Si_O_Si_bridges": 44, "oxygens_on_one_Si": 8, "O_O_bonds": 0}, "structure_from_the_learned_potentials": {"cell_angstrom": [10.5, 10.5, 30.0], "elements": "O O O O Si O Si O O O O O Si O O Si Si Si O Si Si O O O Si O Si O O Si O O O Si O O O O O Si Si O O Si O O O O O Si Si O O O O O O Si Si O Si O O O Si Si O O Si O O Si O Hf Hf O O O O O O O O O O O O Hf O O Hf Hf O O O Hf Hf O O Hf O Hf Hf O Hf Hf Hf Hf O O Hf O Hf O O O O O O O O O O Hf O O O O Hf Hf Hf Hf O O O O Hf O Hf O O Hf O O Ba O O O Th Th O O Th Ba O O Th O Th O O Th O O O O", "tags": "0100111100100001010001101111000100100000111011001000101111110001101011012121122222111221122212221112111211211122221211112111212221121222222121111111111111111111111111", "positions_angstrom": [[7.958, 3.794, 7.754], [5.782, 8.604, 10.303], [5.118, 6.359, 5.454], [9.864, 5.05, 6.203], [4.387, 9.614, 10.669], [0.56, 3.031, 9.72], [3.236, 5.136, 10.78], [7.736, 0.544, 12.838], [9.252, 0.925, 7.905], [0.346, 1.408, 5.772], [2.892, 6.527, 9.976], [6.62, 9.999, 7.768], [1.799, 3.466, 8.716], [5.679, 4.941, 7.542], [5.818, 0.955, 5.594], [1.138, 6.674, 15.879], [1.825, 1.175, 6.45], [7.541, 1.497, 11.543], [1.164, 7.209, 6.66], [4.845, 2.131, 6.145], [5.746, 4.946, 5.91], [6.457, 3.716, 9.78], [7.208, 5.026, 11.963], [1.703, 10.051, 6.455], [10.309, 2.06, 10.742], [4.865, 10.447, 11.918], [8.596, 5.865, 12.027], [9.765, 4.778, 12.358], [5.318, 7.782, 7.783], [0.31, 5.913, 7.234], [3.46, 8.271, 6.108], [6.282, 2.519, 11.921], [8.858, 8.914, 8.934], [5.643, 9.071, 8.716], [5.516, 7.66, 13.582], [2.117, 8.838, 8.534], [7.311, 4.863, 5.445], [4.976, 3.59, 5.393], [1.847, 2.175, 7.738], [2.095, 8.552, 6.935], [9.603, 7.534, 9.527], [1.032, 3.963, 14.052], [7.596, 0.472, 10.193], [9.296, 1.217, 6.275], [8.419, 7.021, 13.109], [3.01, 3.906, 9.696], [4.357, 10.012, 9.034], [9.771, 6.56, 8.26], [8.702, 6.726, 10.609], [6.4, 3.652, 8.226], [5.002, 7.804, 6.183], [8.697, 2.614, 5.699], [2.325, 5.141, 12.116], [8.28, 0.032, 5.726], [10.19, 0.508, 10.224], [10.396, 4.114, 20.946], [3.57, 4.094, 14.248], [8.921, 0.056, 9.25], [6.144, 4.043, 11.302], [2.866, 0.996, 20.488], [6.719, 10.214, 6.13], [3.318, 1.574, 5.872], [5.481, 2.404, 7.655], [2.945, 8.907, 10.978], [2.114, 7.978, 9.927], [8.514, 4.124, 6.257], [0.534, 7.814, 10.269], [6.064, 8.851, 5.506], [10.281, 3.43, 13.174], [1.204, 5.18, 16.553], [1.253, 4.799, 7.967], [2.299, 4.959, 13.759], [6.324, 2.514, 22.783], [6.533, 10.434, 18.982], [7.788, 2.512, 24.176], [2.524, 7.974, 20.437], [0.016, 0.804, 20.994], [1.07, 6.014, 22.786], [1.071, 9.519, 22.783], [1.073, 2.517, 22.793], [9.046, 9.527, 22.585], [3.835, 7.768, 24.542], [7.568, 10.172, 17.304], [6.628, 3.105, 18.84], [7.383, 9.04, 14.884], [6.641, 4.26, 24.605], [3.798, 9.528, 22.586], [8.981, 8.486, 16.898], [10.084, 7.171, 15.67], [3.833, 4.266, 24.553], [5.211, 7.762, 23.076], [7.793, 6.011, 24.175], [4.479, 1.396, 15.483], [1.396, 7.767, 24.595], [9.049, 2.515, 22.594], [5.205, 0.764, 23.075], [1.534, 4.282, 18.286], [7.299, 7.397, 17.086], [1.958, 0.803, 16.239], [10.455, 0.767, 23.078], [2.53, 3.946, 20.267], [5.827, 7.691, 15.556], [9.264, 9.669, 20.478], [6.646, 7.762, 24.601], [3.799, 9.567, 20.322], [3.733, 0.057, 16.89], [7.793, 9.516, 24.172], [1.285, 8.13, 18.793], [5.018, 4.544, 20.98], [1.802, 7.726, 16.913], [2.543, 6.014, 24.172], [6.32, 9.514, 22.786], [2.542, 2.516, 24.18], [9.081, 4.266, 24.549], [4.434, 8.939, 16.052], [1.389, 0.764, 24.604], [10.298, 7.876, 20.862], [5.122, 8.998, 18.857], [5.367, 0.527, 20.797], [9.807, 7.29, 18.385], [9.08, 0.764, 24.55], [2.548, 9.777, 18.546], [7.949, 5.422, 19.931], [3.35, 6.007, 20.54], [6.638, 0.764, 24.601], [4.979, 1.039, 18.142], [3.831, 0.767, 24.549], [1.392, 4.268, 24.607], [10.458, 7.767, 23.073], [1.438, 2.256, 20.704], [9.83, 5.967, 20.073], [10.457, 4.264, 23.081], [3.354, 3.419, 17.819], [9.048, 6.017, 22.589], [9.085, 7.768, 24.542], [3.8, 6.012, 22.589], [2.542, 9.519, 24.17], [3.798, 2.519, 22.594], [5.205, 4.261, 23.08], [7.615, 8.757, 19.824], [6.322, 6.01, 22.79], [0.346, 0.769, 17.343], [4.964, 7.618, 20.995], [9.293, 2.039, 17.153], [3.186, 1.436, 13.427], [9.928, 4.538, 18.445], [1.984, 6.398, 14.476], [9.832, 10.163, 15.961], [4.875, 3.639, 16.131], [8.664, 2.957, 19.512], [10.295, 9.716, 18.605], [0.532, 2.28, 12.2], [7.989, 1.032, 15.376], [8.772, 4.794, 16.011], [0.842, 2.327, 18.779], [4.725, 4.817, 11.344], [6.301, 6.862, 19.264], [5.584, 5.729, 15.968], [7.023, 8.752, 12.67], [1.46, 6.039, 19.368], [9.222, 2.782, 14.167], [4.622, 2.689, 19.84], [6.923, 2.891, 15.774], [8.778, 2.496, 11.129], [8.117, 0.801, 19.957], [4.309, 6.012, 18.85]]}, "structure_after_r2SCAN": {"cell_angstrom": [10.5, 10.5, 30.0], "elements": "O O O O Si O Si O O O O O Si O O Si Si Si O Si Si O O O Si O Si O O Si O O O Si O O O O O Si Si O O Si O O O O O Si Si O O O O O O Si Si O Si O O O Si Si O O Si O O Si O Hf Hf O O O O O O O O O O O O Hf O O Hf Hf O O O Hf Hf O O Hf O Hf Hf O Hf Hf Hf Hf O O Hf O Hf O O O O O O O O O O Hf O O O O Hf Hf Hf Hf O O O O Hf O Hf O O Hf O O Ba O O O Th Th O O Th Ba O O Th O Th O O Th O O O O", "tags": "0100111100100001010001101111000100100000111011001000101111110001101011012121122222111221122212221112111211211122221211112111212221121222222121111111111111111111111111", "positions_angstrom": [[7.958, 3.794, 7.754], [5.8, 8.635, 10.305], [5.118, 6.359, 5.454], [9.864, 5.05, 6.203], [4.398, 9.64, 10.68], [0.54, 3.025, 9.665], [3.238, 5.179, 10.721], [7.803, 0.625, 12.757], [9.252, 0.925, 7.905], [0.346, 1.408, 5.772], [2.93, 6.532, 9.841], [6.62, 9.999, 7.768], [1.799, 3.466, 8.716], [5.679, 4.941, 7.542], [5.818, 0.955, 5.594], [1.119, 7.155, 15.627], [1.825, 1.175, 6.45], [7.523, 1.55, 11.471], [1.164, 7.209, 6.66], [4.845, 2.131, 6.145], [5.746, 4.946, 5.91], [6.423, 3.722, 9.768], [7.212, 5.057, 11.889], [1.703, 10.051, 6.455], [10.279, 2.094, 10.71], [4.818, 10.597, 11.835], [8.6, 5.881, 11.948], [9.837, 4.848, 12.018], [5.318, 7.782, 7.783], [0.31, 5.913, 7.234], [3.46, 8.271, 6.108], [6.277, 2.558, 11.895], [8.858, 8.914, 8.934], [5.643, 9.071, 8.716], [5.61, 7.939, 13.423], [2.117, 8.838, 8.534], [7.311, 4.863, 5.445], [4.976, 3.59, 5.393], [1.847, 2.175, 7.738], [2.095, 8.552, 6.935], [9.614, 7.554, 9.516], [0.971, 4.253, 13.948], [7.573, 0.479, 10.149], [9.296, 1.217, 6.275], [8.475, 6.909, 13.151], [3.007, 3.901, 9.69], [4.357, 10.012, 9.034], [9.771, 6.56, 8.26], [8.633, 6.878, 10.612], [6.4, 3.652, 8.226], [5.002, 7.804, 6.183], [8.697, 2.614, 5.699], [2.285, 5.291, 12.004], [8.28, 0.032, 5.726], [10.173, 0.514, 10.241], [10.41, 4.746, 20.687], [3.517, 4.412, 14.178], [8.916, 0.06, 9.249], [6.121, 4.076, 11.285], [2.849, 1.63, 20.256], [6.719, 10.214, 6.13], [3.318, 1.574, 5.872], [5.481, 2.404, 7.655], [2.982, 8.866, 10.976], [2.14, 7.969, 9.918], [8.514, 4.124, 6.257], [0.551, 7.799, 10.255], [6.064, 8.851, 5.506], [10.312, 3.63, 13.024], [1.179, 5.672, 16.305], [1.253, 4.799, 7.967], [2.251, 5.247, 13.663], [6.309, 3.195, 22.526], [6.493, 11.027, 18.752], [7.774, 3.192, 23.919], [2.469, 8.61, 20.18], [-0.036, 1.479, 20.737], [1.056, 6.695, 22.529], [1.057, 10.199, 22.526], [1.059, 3.198, 22.536], [9.032, 10.208, 22.328], [3.82, 8.449, 24.285], [7.496, 10.622, 17.054], [6.595, 3.779, 18.563], [7.578, 9.088, 14.779], [6.626, 4.94, 24.348], [3.783, 10.209, 22.33], [8.893, 8.942, 16.588], [10.077, 7.651, 15.413], [3.819, 4.947, 24.296], [5.196, 8.443, 22.82], [7.779, 6.692, 23.918], [4.669, 1.671, 15.255], [1.382, 8.448, 24.338], [9.035, 3.196, 22.337], [5.19, 1.445, 22.818], [1.539, 4.863, 18.052], [7.221, 7.816, 17.028], [2.081, 1.225, 15.964], [10.44, 1.448, 22.821], [2.536, 4.573, 20.051], [5.832, 7.97, 15.434], [9.231, 10.3, 20.219], [6.632, 8.443, 24.344], [3.722, 10.204, 20.103], [3.843, 0.427, 16.734], [7.779, 10.196, 23.915], [1.247, 8.714, 18.522], [5.038, 5.263, 20.704], [1.781, 8.23, 16.647], [2.529, 6.695, 23.915], [6.306, 10.194, 22.53], [2.527, 3.196, 23.923], [9.066, 4.947, 24.292], [4.47, 9.296, 15.841], [1.375, 1.445, 24.347], [10.266, 8.507, 20.604], [4.973, 9.705, 18.552], [5.354, 1.184, 20.525], [9.787, 7.88, 18.13], [9.066, 1.444, 24.293], [2.443, 10.414, 18.282], [7.97, 5.985, 19.729], [3.295, 6.647, 20.288], [6.623, 1.445, 24.344], [5.0, 1.71, 17.857], [3.817, 1.448, 24.292], [1.378, 4.949, 24.35], [10.444, 8.448, 22.816], [1.414, 2.888, 20.455], [9.831, 6.584, 19.83], [10.443, 4.944, 22.824], [3.37, 4.028, 17.637], [9.033, 6.698, 22.332], [9.071, 8.449, 24.285], [3.786, 6.693, 22.332], [2.528, 10.2, 23.913], [3.784, 3.2, 22.338], [5.191, 4.941, 22.823], [7.536, 9.382, 19.637], [6.307, 6.691, 22.533], [0.457, 1.262, 17.121], [4.92, 8.345, 20.75], [9.348, 2.49, 16.93], [3.117, 1.537, 13.403], [9.914, 5.123, 18.198], [1.926, 6.763, 14.211], [9.86, 10.634, 15.776], [4.919, 3.914, 15.977], [8.662, 3.576, 19.247], [10.304, 10.317, 18.425], [0.516, 2.382, 12.146], [8.002, 1.484, 15.242], [8.704, 5.287, 15.738], [0.894, 2.905, 18.503], [4.714, 4.861, 11.313], [6.291, 7.409, 19.182], [5.677, 6.023, 15.726], [7.26, 8.802, 12.594], [1.431, 6.638, 19.128], [9.156, 3.083, 13.947], [4.627, 3.333, 19.631], [6.993, 3.359, 15.578], [8.739, 2.54, 10.992], [8.087, 1.418, 19.652], [4.261, 6.716, 18.619]]}, "run_times": ["melt and quench of 2 cells with the learned potential PET-MAD, 64 runs (166 atoms): 2,287 to 4,981 s each on 4 vCPUs (AMD EPYC, Intel Xeon).", "r²SCAN relaxation, 128 runs (166 atoms): 161 to 1,592 s each on 16 vCPUs (AMD EPYC, Intel Xeon).", "HSE06 single point, 4 runs (166 atoms): 442 to 631 s each on 16 vCPUs (AMD EPYC)."]}